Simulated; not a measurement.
{"formula": "YPt7Sn2Ge2", "space_group": "I4/mmm", "property": "Mössbauer parameters", "of": {"nucleus": "119Sn"}, "method": {"name": "r²SCAN", "program": "dft", "known_error": "In our tests its isomer shifts missed 27 measured ones by 0.12 mm/s on average, and its splittings were typically a quarter off, and too large for tin(II)."}, "notes": ["The parameters are for atoms at rest. Velocities are for the γ ray of 23.87 keV. The splitting has the sign of eQVzz, for the excited level's tabulated quadrupole moment Q of −132 mb (Stone, IAEA, INDC(NDS)-0833, 2021).", "The isomer shift is against CaSnO₃ or SnO₂, from the density at the nucleus by a straight line that is fitted to the measured shifts of 27 sites. How well it ranks similar crystals hasn't been tested.", "Spin–orbit coupling is left out, which can move the gradients at and beside Pt and Sn. In our tests it moved some heavy elements' by next to nothing, and Bi's in Bi₂Se₃ by over half."], "structure": {"cell": {"a": 3.911, "c": 31.119}, "sites": [["Y", "2a", 0, 0, 0], ["Pt", "2b", 0, 0, 0.5], ["Pt", "4e", 0, 0, 0.3017], ["Pt", "8g", 0, 0.5, 0.0713], ["Sn", "4e", 0, 0, 0.2132], ["Ge", "4e", 0, 0, 0.3799]], "relaxed_in": "r²SCAN", "starting_structure": "a calculated one from the Alexandria database"}, "values": {"sites": {"Sn": {"isomer_shift_mm_per_s": 2.1, "quadrupole_splitting_mm_per_s": 0.1, "Vzz_1e21_V_per_m2": -1.23, "asymmetry": 0, "Vzz_axis": "along c (towards a neighbouring Pt)"}}}, "ground_state": {"method": "r²SCAN", "program": "dft", "energy_above_hull_meV_per_atom": 111, "magnetic_order": "none"}, "notes_on_the_results": {"notes": ["By Löwdin's projections, Sn's valence shell holds 1.59 s and 2.37 p electrons, of which the p orbital along the axis of Vzz holds 0.79 electrons, and the two across it 0.79 each on average. These counts move charge from anions to cations, so they compare only between sites with like neighbours, and to about 0.03 electron. In our tests an imbalance of under 0.2 electron followed the gradient poorly. In a few test crystals an s electron was worth about +3.6 mm/s of shift, and a p electron −0.4."]}, "run_times": {"this_property": ["r²SCAN single point with electric field gradients (12 atoms, 784 k-points): 13 s on 16 vCPUs (Intel Xeon).", "r²SCAN single point with electric field gradients (12 atoms, 400 k-points): 23 s on 4 vCPUs (AMD EPYC).", "r²SCAN single point (12 atoms, 400 k-points): 31 s on 4 vCPUs (AMD EPYC).", "Together these used 7.1 vCPU-minutes."]}}